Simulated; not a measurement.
{"formula": "Cs2RuBr2Cl4", "space_group": "I4/mmm", "property": "altermagnetism and spin splitting", "method": {"name": "r²SCAN+rVV10", "program": "dft", "known_error": "Its classing of a given order agreed with a second analysis for all 137 antiferromagnets in our tests, so it is as sure as the calculated order and structure."}, "notes": ["These values belong to the calculated collinear order, which may well not be the real one, and another order would have others.", "In the calculated order, spins are opposed in half of the Ru–Ru pairs at 7.23 Å and in all at 7.35 Å. The real crystal's pattern can be another.", "The remaining notes are on the crystal's structure and ground state.", "Without a U, the gap in r²SCAN+rVV10 of a compound with moments on an open d shell can be several times too narrow.", "r²SCAN+rVV10 can choose the wrong magnetic order, or give one to a crystal that really has none."], "caution": "The crystal's structure or ground state is in some doubt; see the notes after the results.", "values": {"is_altermagnet": false, "largest_spin_moment_within_a_sphere_μB": 1.36}, "structure": {"cell": {"a": 7.354, "c": 10.05}, "sites": [["Cs", "4d", 0, 0.5, 0.25], ["Ru", "2a", 0, 0, 0], ["Br", "4e", 0, 0, 0.2494], ["Cl", "8h", 0.2249, 0.2249, 0]], "relaxed_in": "r²SCAN+rVV10", "starting_structure": "a calculated one from the Alexandria database"}, "ground_state": {"method": "r²SCAN+rVV10", "program": "dft", "energy_above_hull_meV_per_atom": 1, "magnetic_order": "antiferromagnetic", "kind_of_order_is_decided_in_this_method": false}, "notes_on_the_results": {"notes": ["It isn't an altermagnet, since a translation takes one spin's atoms to the other's, which makes the two spins' bands the same at every k-point. None of the orders that were searched is one.", "The remaining notes are on the crystal's structure and ground state.", "The magnetic order is undecided, since the lowest states are too close to rank with confidence.", "The ground state leaves out spin–orbit coupling, which is strong on Ru, and can change or remove the moments, and with them the order and any gap."]}}